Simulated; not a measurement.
{"formula": "BaIrZn2Sn", "space_group": "P4/mmm", "property": "optical response and colour of a metal", "method": {"name": "r²SCAN", "program": "dft", "known_error": "In our tests on 21 metals, its reflectance near 633 nm missed the measured one by 4 percentage points in the median, but by 19 to 28 in copper, TiN and AuAl₂, and in an earlier test by 38 in VN."}, "notes": ["The spectrum is that of independent particles, without local fields or spin–orbit coupling. The free electrons' damping isn't calculated, but taken as 0.1 eV. The transitions between bands are smeared by 0.1 eV, and their lifetimes, which would smooth peaks and dips, are left out.", "A reflectance is a flat surface's at normal incidence, and the colour is that of its mirror reflection in daylight. They and ε are means over polarisations. The film is free-standing and has that mean ε, and the sunlight is AM1.5G. The sphere is far smaller than the wavelength, and a value for a range is a mean over photon energy.", "The lowest plasmon is taken as the first energy at which ε₁ rises through zero with an ε₂ under 2, or under 5 if that zero is sharp. The strongest peak of energy loss can lie far higher. Over 8 eV ε₁ often grazes zero, so the plasmon can be many eV wide, and another zero could have counted. Its energy hasn't been tested against measurement."], "values": {"unscreened_plasma_energy_of_free_electrons_eV": 3.33, "polarisation_of_plasmon_and_onset": "none, as they are those of the mean ε", "lowest_plasmon_eV": 12.15, "interband_onset_eV": null, "reflectance_percent": {"450 nm": 42, "550 nm": 39, "633 nm": 42, "650 nm": 42}, "permittivity_at_633_nm": {"ε1": 8.4, "ε2": 14}, "interband_ε2": {"0.5 eV": 4.9, "0.75 eV": 7.4, "1 eV": 8.7, "1.25 eV": 9.8, "1.5 eV": 12, "2 eV": 14, "3 eV": 16, "5 eV": 6.4}, "colour_CIELAB": {"L*": 70, "a*": 3, "b*": -3, "C*": 4}, "sunlight_absorbed_by_an_opaque_piece_percent": 58, "daylight_through_a_10_nm_film_percent": 32, "width_of_hyperbolic_range_eV": 0.0, "absorption_of_a_small_sphere_in_water_um2_per_um3": {"400 to 700 nm": 12, "700 to 1350 nm": 5.7}, "mean_interband_ε2_from_800_to_2500_nm": 8.8}, "structure": {"cell": {"a": 4.94, "c": 5.06}, "sites": [["Ba", "1a", 0, 0, 0], ["Ir", "1d", 0.5, 0.5, 0.5], ["Zn", "2e", 0, 0.5, 0.5], ["Sn", "1c", 0.5, 0.5, 0]], "relaxed_in": "r²SCAN", "starting_structure": "a calculated one from the Alexandria database"}, "ground_state": {"method": "r²SCAN", "program": "dft", "energy_above_hull_meV_per_atom": 124, "magnetic_order": "none"}, "notes_on_the_results": {"notes": ["The mean ε₁ first rises through zero at 0.76 eV, but with an ε₂ of 9.9 that is too damped to count as a plasmon. The lowest zero that is sharp, or has little loss, is the plasmon at 12.15 eV.", "Up to 8 eV, the mean ε₂ of the transitions between bands has a local peak of 16 at 2.9 eV. It is already over 1 at 0.3 eV, the lowest energy that is looked at, so no onset is given. A clear window, in which it stays under 1 just above the plasmon, is looked for only where the plasmon lies under 5 eV.", "At 633 nm, depending on the polarisation, it reflects 39% across c and 47% along c, a contrast of 9 points by the unrounded values.", "Between 0.5 and 5 eV, a small sphere of it in water absorbs with its most prominent peak at 0.79 eV, where its cross-section for each volume is 7.7 μm² per μm³ and ε is −1.8 + 8.5i for the polarisation that absorbs most. By 5 eV that cross-section has risen further, to 80. The sphere's plasmon needs ε₁ near −3.5 and a small ε₂.", "From 2.93 eV to 4.48 eV, ε₁ is negative for one polarisation and positive for another, and that is the widest of several such stretches. But to count as hyperbolic it has to be larger in size than ε₂ in both, and no such range is 0.05 eV wide. Within that stretch it comes nearest at 3.16 eV, where ε is 4.1 + 12i across c and −5.6 + 17i along c."]}, "run_times": {"this_property": ["r²SCAN single point with independent-particle optics (5 atoms, 490 k-points, 245-point k-mesh for the optics, 78 bands, k·p interpolation between the k-points): 37 s on 4 vCPUs (AMD EPYC)."]}}